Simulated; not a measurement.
{"material": "amorphous Hf₇₀Te₃₀ oxide", "nominal_atomic_percent": {"Hf": 23.33, "O": 66.67, "Te": 10.0}, "how_its_cells_were_made": "The learned potential PET-MAD-S 1.6 cooled 6 melts of about 100 atoms (starting temperature 4000 to 4400 K) at 89 to 98 K/ps, with its pressure corrected to DFT's, to 45% of their starting temperature, and then to 300 K in a few ps. VASP, in r²SCAN+rVV10 without spin, then relaxed each glass's atoms and volume at 0 K. Springs kept the hot anions from pairing. So fast a quench leaves more disorder than a real glass has, and the composition may really crystallise or unmix.", "cell": "Number 6 of 6. One cell's values scatter about the glass's.", "atoms_in_the_cell": {"Hf": 24, "O": 68, "Te": 10}, "structure": {"method": "A learned potential's quench, last relaxed in r²SCAN+rVV10 by our DFT code.", "cubic_cell_side_angstrom": 10.959, "positions_angstrom": {"Hf": [[6.71, 7.29, 6.66], [8.44, 10.89, 5.53], [9.57, 8.1, 8.35], [7.12, 0.88, 0.68], [5.84, 3.71, 1.69], [2.79, 8.2, 7.94], [5.51, 10.02, 7.32], [10.26, 10.93, 10.91], [5.92, 4.85, 9.68], [10.95, 5.42, 2.47], [1.89, 8.77, 1.89], [1.23, 5.97, 10.16], [6.14, 2.34, 6.21], [0.29, 10.77, 7.72], [0.81, 5.51, 5.79], [3.01, 3.56, 4.24], [3.32, 5.91, 1.74], [0.29, 8.7, 5.3], [7.82, 6.02, 3.16], [9.31, 8.9, 2.25], [0.64, 0.85, 3.68], [8.36, 4.59, 7.44], [8.11, 1.37, 8.65], [8.33, 2.85, 3.84]], "O": [[4.91, 10.48, 4.1], [4.35, 9.55, 9.1], [9.6, 0.93, 7.14], [3.4, 5.79, 4.04], [2.13, 0.86, 7.6], [10.46, 4.58, 6.97], [6.93, 6.76, 4.78], [3.45, 9.66, 6.58], [0.75, 8.74, 7.35], [4.71, 0.96, 6.89], [6.62, 3.28, 10.73], [4.37, 1.99, 4.0], [7.08, 1.41, 4.72], [3.84, 7.82, 2.52], [1.97, 10.58, 2.94], [4.83, 7.83, 7.28], [1.72, 2.09, 5.02], [1.96, 2.37, 2.69], [4.62, 3.67, 5.83], [9.51, 9.35, 6.42], [10.28, 5.63, 0.38], [8.85, 1.4, 10.56], [7.71, 2.34, 2.01], [1.74, 4.74, 1.03], [8.57, 10.32, 0.96], [5.91, 6.89, 9.81], [6.68, 4.3, 3.42], [6.64, 9.29, 5.83], [6.35, 5.41, 7.5], [0.23, 0.97, 1.45], [10.56, 6.89, 5.16], [8.57, 6.69, 7.26], [6.0, 10.38, 1.85], [8.6, 7.85, 10.19], [9.61, 6.97, 2.64], [2.62, 6.33, 8.64], [4.3, 4.07, 8.68], [9.41, 3.12, 8.63], [8.05, 5.16, 9.49], [7.13, 0.46, 7.07], [7.86, 3.61, 5.77], [9.64, 1.31, 4.29], [1.79, 9.75, 9.24], [0.88, 10.76, 5.63], [7.6, 5.22, 1.2], [7.1, 8.85, 8.32], [3.12, 9.93, 0.62], [1.08, 4.6, 4.08], [0.93, 4.03, 9.49], [0.04, 9.21, 1.02], [2.24, 7.1, 6.12], [9.29, 4.67, 3.59], [4.88, 5.19, 0.51], [7.98, 9.87, 3.7], [2.31, 4.28, 6.54], [1.99, 8.52, 4.1], [1.36, 6.84, 2.43], [0.33, 1.22, 9.41], [5.27, 1.76, 1.35], [6.62, 0.42, 9.74], [3.94, 4.05, 2.47], [2.45, 7.19, 0.26], [7.37, 7.91, 2.1], [10.5, 9.68, 3.69], [6.95, 2.91, 8.03], [9.88, 10.0, 9.11], [10.93, 6.93, 9.05], [10.63, 3.41, 1.79]], "Te": [[6.24, 9.11, 3.34], [3.19, 10.8, 9.96], [6.83, 8.44, 10.22], [4.23, 0.62, 2.65], [2.91, 0.51, 5.91], [0.3, 2.93, 8.12], [8.86, 4.32, 0.06], [1.21, 2.69, 0.99], [3.57, 7.6, 4.57], [3.98, 5.05, 7.12]]}}, "density": {"method": "The volume that VASP's r²SCAN+rVV10 gave after the learned potential's quench.", "known_error": "It was 4% from the measured density (root mean square) in 45 oxide glasses and dense films.", "g_per_cm3": 8.39}, "thermal_conductivity": {"method": "Calculated by the harmonic theory of Allen and Feldman, in r²SCAN+rVV10 without spin, by our plane-wave PAW DFT code. That relaxed the cell's atoms again at its volume, to 0.003 eV/Å, and found its force constants by perturbation theory, at 500 eV and Γ. They were interpolated to 4×4×4 wavevectors, with the long-ranged forces of the Born charges. A mode's diffusivity sums its couplings to the others by the heat flux, and we gave that sum's delta function a Gaussian's standard deviation of 1 meV, which is four spacings of the lower half of the modes. The modes have Bose–Einstein statistics, and the structure is frozen at every temperature. Anharmonicity, the long free paths of sound waves, any electrons' heat and a film's interfaces are left out.", "known_error": "It usually reads low, and it failed its check on films. For about 55 bulk oxide glasses at room temperature, it gave a median 0.8 of the measured value, and 0.65 to 1.1 for eight in ten. About a quarter of those were measured as diffusivities, which we multiplied by our own heat capacities. For 19 oxide and nitride films the median was 0.8 too, but that range was 0.5 to 1.6, and it predicted the changes between one laboratory's films no better than assuming none. In–Zn and In–Ga–Zn oxides read 0.45 to 0.75, and no oxide of Hf or Zr could be checked. Other temperatures are nearly unchecked, and the cold values can be much lower still, as Si₃N₄'s was at 100 K.", "at_300_k_w_per_m_k": 0.777, "along_x_y_and_z_at_300_k_w_per_m_k": [0.736, 0.83, 0.766], "by_temperature_w_per_m_k": {"100 K": 0.38, "150 K": 0.527, "200 K": 0.638, "250 K": 0.719, "300 K": 0.777, "400 K": 0.85, "500 K": 0.891, "600 K": 0.915}}, "dielectric_response": {"method": "Perturbation theory in r²SCAN+rVV10 by our DFT code, on a shifted 2×2×2 mesh, with the ions' part from the harmonic modes at Γ. One soft mode can dominate that part in a cell.", "known_error": "These weren't themselves checked against measurements. In 356 oxide cells both constants were a median 2% above those of a method in VASP, whose static constant erred by about 25% against measured oxides. That one was 1.6 to 1.8 times too high for five of nine films with much La or Zr, and only 0.4 to 0.6 of the four highest measured constants, those of Nb₂O₅, SrTa₂O₆, LaLuO₃ and a bismuth borate.", "electronic_dielectric_constant": 4.63, "static_dielectric_constant": 23.6, "mean_born_charges_e": {"Hf": 5.12, "O": -2.46, "Te": 4.45}}, "run_times": ["r²SCAN+rVV10 relaxation, perturbation theory with a field and Allen–Feldman sums in our DFT code (102 atoms): 828 s on 16 vCPUs (AMD EPYC)."]}